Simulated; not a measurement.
{"formula": "SrSn2Se4", "space_group": "Fdd2", "property": "relaxed structure and ground state", "method": {"name": "rVV10", "program": "VASP 6.6.1", "in_general": "The crystal is relaxed with density functional theory in VASP, a plane-wave PAW code, using rVV10, a nonlocal van der Waals functional, with spin. DFT starts from a learned potential's guess (PET-MAD or PET-OMat) where that lies near the starting structure, and from the starting structure too where the guess goes far. A few collinear magnetic orders are tried wherever a moment survives, and the relaxation keeps the starting symmetry unless such an order lowers it. All this is at 0 K, for perfectly ordered crystals, without zero-point energy, spin–orbit coupling or a Hubbard U. VASP gives the energies, forces and stresses, and our own optimiser moves the atoms and the cell, with the stress corrected for the finite cutoff."}, "structure": {"cell": {"a": 21.586, "b": 21.63, "c": 14.83}, "sites": [["Sr", "8a", 0, 0, 0], ["Sr", "8a", 0, 0, 0.4837], ["Sr", "16b", 0.0063, 0.2448, 0.9917], ["Sn", "16b", 0.0657, 0.125, 0.2079], ["Sn", "16b", 0.0854, 0.377, 0.2677], ["Sn", "16b", 0.1127, 0.3748, 0.7511], ["Sn", "16b", 0.1114, 0.1248, 0.7447], ["Se", "16b", 0.0298, 0.3756, 0.5968], ["Se", "16b", 0.0259, 0.1217, 0.8684], ["Se", "16b", 0.0255, 0.1277, 0.3729], ["Se", "16b", 0.0314, 0.3744, 0.0777], ["Se", "16b", 0.1121, 0.2237, 0.6447], ["Se", "16b", 0.1104, 0.0261, 0.6446], ["Se", "16b", 0.1206, 0.2233, 0.1448], ["Se", "16b", 0.1222, 0.0275, 0.1452]], "relaxed_in": "rVV10", "starting_structure": "a measured one from the Crystallography Open Database", "before_relaxation": {"space_group": "Fdd2", "cell": {"a": 21.892, "b": 21.893, "c": 13.547}, "sites": [["Sr", "8a", 0, 0, 0], ["Sr", "8a", 0, 0, 0.4948], ["Sr", "16b", 0.0018, 0.2473, 0.9958], ["Sn", "16b", 0.0683, 0.1254, 0.2067], ["Sn", "16b", 0.0741, 0.3748, 0.2785], ["Sn", "16b", 0.1127, 0.3761, 0.7489], ["Sn", "16b", 0.114, 0.1246, 0.7488], ["Se", "16b", 0.0317, 0.3755, 0.6107], ["Se", "16b", 0.0337, 0.1231, 0.8794], ["Se", "16b", 0.0359, 0.127, 0.3844], ["Se", "16b", 0.0369, 0.3743, 0.0979], ["Se", "16b", 0.1205, 0.2153, 0.6332], ["Se", "16b", 0.121, 0.0355, 0.6299], ["Se", "16b", 0.1222, 0.2156, 0.1301], ["Se", "16b", 0.1227, 0.034, 0.1329]]}}, "values": {"volume_Å3_per_atom": 30.91, "density_g_per_cm3": 4.92, "formation_energy_eV_per_atom": -0.83, "band_gap_eV": 0.95, "least_direct_gap_eV": 0.96, "magnetic_order": "none"}, "measured": ["The calculation began from the structure of COD 4000406 (Assoud et al., Chemistry of Materials, 2004, doi:10.1021/cm0499242)."], "notes_on_the_results": {"notes": ["Relaxed SrSn₂Se₄: space group Fdd2, 56 atoms in the primitive cell, 30.91 Å³ per atom, 4.92 g/cm³", "Neighbours: Sr1, Sr2 and Sr3 have 8 Se at 3.12 to 3.49 Å [distorted SrSe₈ triangular dodecahedron]. Sn1 and Sn4 have 4 Se at 2.60 to 2.64 Å [SnSe₄, with angles of 98 to 121°]. Sn2 has 4 Se at 2.83 to 3.05 Å [SnSe₄, with angles of 86 to 136°]. Sn3 has 5 Se (1 at 2.91, 3 at 3.07 and 1 at 3.49 Å) [2 more Se at 3.63 to 3.66 Å]. Se1 and Se2 have 2 Sn at 2.60 to 2.91 Å and 2 Sr at 3.12 to 3.32 Å. Se3 has 3 Sn (1 at 2.60, 1 at 3.07 and 1 at 3.49 Å) and 2 Sr at 3.26 and 3.34 Å. Se4, Se5, Se6, Se7 and Se8 have 2 Sn (1 at 2.60 to 2.62 and 1 at 2.97 to 3.07 Å) and 2 Sr at 3.13 to 3.49 Å. The shortest Sn–Sn distance is 3.54 Å.", "DFT ends in this structure from the starting structure. From a learned potential's guess it ends with 16 of the 56 atoms over 0.15 Å from their places here, by up to 0.34 Å for Sn, in a cell that is strained by up to 2%. That is 122 meV lower for all 56 atoms together.", "Formation energy: −0.830 eV per atom, from fcc Sr (space group Fm-3m), grey Sn (space group Fd-3m) and trigonal Se (space group P3_121).", "Magnetism: no moments survive from a start with parallel spins.", "Band gap (rVV10): 0.95 eV, indirect, from a point near k = (0, 0.27, 0) to a point near k = (0, 0, 0.45). At their nearest, the two edges' k-points lie 0.20 Å⁻¹ apart. The least direct gap is 0.96 eV, at a point near k = (0, 0, 0.45). Here k is in the reciprocal axes of the conventional cell."]}, "run_times": {"this_calculation": ["The learned potential PET-MAD, first guess at the structure, which DFT may not use (56 atoms): 29 s on 4 vCPUs (AMD EPYC).", "VASP, rVV10 single point, 4 runs (56 atoms): from 13 min (4 k-points, spin-polarised, light settings) to 22 min (16 k-points) on 32 vCPUs, summing to 69 min.", "The learned potential PET-OMat, finite-difference Hessian to precondition DFT's relaxation, 4 runs (56 atoms): 16 to 26 s each on 4 vCPUs, summing to 81 s.", "VASP, rVV10 relaxation, 4 runs (56 atoms, 4 k-points): from 25 min (4 steps) to 1.7 h (18 steps) on 32 vCPUs (AMD EPYC), summing to 4.0 h.", "VASP, rVV10 single point with band energies (56 atoms, 2×2×2 k-mesh, bands at 38 k-points): 1.9 h on 32 vCPUs (Intel Xeon).", "Together these used 224 vCPU-hours."]}}